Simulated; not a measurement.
{"formula": "YIrPtGe2", "space_group": "P4/nmm", "property": "optical response and colour of a metal", "method": {"name": "r²SCAN", "program": "dft", "known_error": "In our tests on 21 metals, its reflectance near 633 nm missed the measured one by 4 percentage points in the median, but by 19 to 28 in copper, TiN and AuAl₂, and in an earlier test by 38 in VN."}, "notes": ["The spectrum is that of independent particles, without local fields or spin–orbit coupling. The free electrons' damping isn't calculated, but taken as 0.1 eV. The transitions between bands are smeared by 0.1 eV, and their lifetimes, which would smooth peaks and dips, are left out.", "A reflectance is a flat surface's at normal incidence, and the colour is that of its mirror reflection in daylight. They and ε are means over polarisations. The film is free-standing and has that mean ε, and the sunlight is AM1.5G. The sphere is far smaller than the wavelength, and a value for a range is a mean over photon energy.", "The lowest plasmon is taken as the first energy at which ε₁ rises through zero with an ε₂ under 2, or under 5 if that zero is sharp. The strongest peak of energy loss can lie far higher. Over 8 eV ε₁ often grazes zero, so the plasmon can be many eV wide, and another zero could have counted. Its energy hasn't been tested against measurement."], "values": {"unscreened_plasma_energy_of_free_electrons_eV": 4.23, "least_unscreened_plasma_energy_over_polarisations_eV": 2.75, "polarisation_of_plasmon_and_onset": "across c", "lowest_plasmon_eV": 18.4, "interband_onset_eV": null, "reflectance_percent": {"450 nm": 45, "550 nm": 45, "633 nm": 54, "650 nm": 55}, "permittivity_at_633_nm": {"ε1": -2.1, "ε2": 17}, "interband_ε2": {"0.5 eV": 33, "0.75 eV": 34, "1 eV": 29, "1.25 eV": 23, "1.5 eV": 20, "2 eV": 16, "3 eV": 11, "5 eV": 9.1}, "plasmonic_quality_−ε1/ε2_at_633_nm": 0.12, "colour_CIELAB": {"L*": 74, "a*": 6, "b*": 3, "C*": 7}, "sunlight_absorbed_by_an_opaque_piece_percent": 46, "daylight_through_a_10_nm_film_percent": 32, "width_of_hyperbolic_range_eV": 0.0, "absorption_of_a_small_sphere_in_water_um2_per_um3": {"400 to 700 nm": 17, "700 to 1350 nm": 5.9}, "mean_interband_ε2_from_800_to_2500_nm": 27}, "structure": {"origin_choice": 2, "cell": {"a": 4.161, "c": 10.406}, "sites": [["Y", "2c", 0.25, 0.25, 0.2444], ["Ir", "2a", 0.75, 0.25, 0], ["Pt", "2c", 0.25, 0.25, 0.638], ["Ge", "2b", 0.75, 0.25, 0.5], ["Ge", "2c", 0.25, 0.25, 0.8714]], "relaxed_in": "r²SCAN", "starting_structure": "a calculated one from the Open Quantum Materials Database"}, "ground_state": {"method": "r²SCAN", "program": "dft", "energy_above_hull_meV_per_atom": 0, "magnetic_order": "none"}, "notes_on_the_results": {"notes": ["The free electrons' plasma energy is 4.23 eV (4.8 across c and 2.7 along c). The plasmon is given for light polarised across c, where the crystal conducts best. That polarisation's ε₁ first rises through zero at 1.19 eV, but with an ε₂ of 17 that is too damped to count as a plasmon. The lowest zero that is sharp, or has little loss, is the plasmon at 18.40 eV.", "For light polarised across c, the ε₂ of the transitions between bands is already over 1 at 0.3 eV, the lowest energy that is looked at, so no onset is given. A clear window, in which it stays under 1 just above the plasmon, is looked for only where the plasmon lies under 5 eV.", "The absorption of a small sphere of it in water has no strong, clear peak between 0.5 and 5 eV, but rises to 44 μm² per μm³ by 5 eV. The sphere's plasmon needs ε₁ near −3.5 and a small ε₂.", "From 5.23 eV to 6.87 eV, ε₁ is negative for one polarisation and positive for another, and that is the widest of several such stretches. But to count as hyperbolic it has to be larger in size than ε₂ in both, and no such range is 0.05 eV wide. Within that stretch it comes nearest at 5.68 eV, where ε is 1.3 + 7.9i across c and −1.6 + 7.6i along c."]}, "run_times": {"this_property": ["r²SCAN single point with independent-particle optics (10 atoms, 384 k-points, 192-point k-mesh for the optics, 160 bands, k·p interpolation between the k-points): 94 s on 4 vCPUs (AMD EPYC)."]}}